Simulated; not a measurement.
{"material": "amorphous Hf₇₆Ti₁₄Zr₁₀ oxide", "family": "amorphous high-κ oxides", "design": {"base": "Hf", "second": "Ti", "second_percent": 14, "third": "Zr", "third_percent": 10, "fourth": null, "fourth_percent": 0, "nitrogen": 0}, "nominal_atomic_percent": {"Hf": 25.33, "O": 66.67, "Ti": 4.67, "Zr": 3.33}, "method": "One cell of this glass, which learned potentials quenched from the melt and DFT then relaxed. One cell's values scatter about the glass's. Springs kept the hot anions from pairing. So fast a quench leaves more disorder than a real glass has, and the composition may really crystallise or unmix. VASP then calculated the cells in r²SCAN+rVV10 at one k-point, without spin. A cell counts as relaxed if no force is over 0.15 eV/Å. A learned potential proposes how the ions follow a strain or a field, and directions in which it slides are pinned. That can leave one cell's modulus a fifth too high. The moduli are Voigt's averages, an upper bound. Neighbours are counted within 1.32 times the cation's usual distance to its three nearest anions, and their means are over the cations. The mean bond length averages each kind of bond's median. The formation energy is from the elements' crystals and molecules, whose runs had their own cutoff and k-meshes, with no correction. The electrons' responses are plain r²SCAN's. The spectrum is of independent electrons on a finer mesh, with the empty bands raised by HSE06's shift. Tauc's line is fitted where α is 30,000 to 200,000 per cm, and no gap is given where it ends well below the cells' lowest transitions. The index is at 633 nm, from ε∞ in a finite field, with that spectrum's dispersion.", "check_against_measurements": {"summary": "Against measurements on dense films and bulk glasses of oxides and oxynitrides, this method's mean error, and its root-mean-square error in a change, were: density 1% low and 5% (45 cases); Young's modulus 18% low and 21% (29 cases); index 1% high and 3% (34 cases); dielectric constant κ 3% low and 37% (76 cases); Tauc gap 13% low and 23% (31 cases, and 1 with no value). Over amorphous materials of all sorts, they were 1% high and 2% for 50 bond lengths, and 1% high and 13% for 53 coordination numbers. No formation energy or thermal conductivity was compared.", "properties": {"density": {"bar": "met", "least_change_taken_as_resolved": "12%"}, "Young's modulus": {"bar": "missed, with an error in a change of 21% (23% among films), against a bar of 11% and 64% for predicting no change", "least_change_taken_as_resolved": "26%"}, "refractive index": {"bar": "missed, with an error in a change of 4.1% among films, against a bar of 3.5% and 19% for predicting no change", "least_change_taken_as_resolved": "7%"}, "dielectric constant κ": {"bar": "missed, with an error in a change of 37% (45% among films), against a bar of 15% and 90% for predicting no change", "least_change_taken_as_resolved": "57%"}, "Tauc gap": {"bar": "missed, with an error in a change of 23%, against a bar of 9% and 39% for predicting no change", "least_change_taken_as_resolved": "26%"}, "mean bond length": {"bar": "missed, with an error in a change of 2.7% among films, against a bar of 2% and 22% for predicting no change", "least_change_taken_as_resolved": "4%"}, "mean coordination number": {"bar": "missed, with an error in a change of 13% (15% among films), against a bar of 10% and 69% for predicting no change", "least_change_taken_as_resolved": "17%"}}}, "atoms_in_the_cell": {"Hf": 25, "O": 66, "Ti": 4, "Zr": 4}, "density_g_per_cm3": 8.307, "youngs_modulus_gpa": 140.83, "mean_coordination": 6.273, "mean_bond_length_angstrom": 2.095, "formation_energy_ev_per_atom": -3.662, "static_dielectric_constant": 21.254, "refractive_index": 2.134, "tauc_gap_ev": 4.432, "bulk_modulus_gpa": 123.32, "shear_modulus_gpa": 53.766, "electronic_dielectric_constant": 4.405, "hse06_gap_between_levels_at_gamma_ev": 4.618, "failures": [], "structure_from_the_learned_potential": {"cubic_cell_side_angstrom": 10.7, "positions_angstrom": {"Hf": [[8.055, 6.622, 1.76], [2.417, 5.652, 6.82], [7.113, 1.99, 4.771], [10.317, 6.22, 4.355], [8.064, 4.176, 6.981], [5.117, 4.997, 9.219], [4.56, 0.301, 6.39], [8.653, 1.1, 1.588], [0.207, 8.343, 1.281], [6.306, 3.586, 1.345], [8.985, 9.312, 4.11], [0.139, 3.24, 5.398], [5.702, 7.607, 6.658], [10.477, 1.729, 9.089], [0.969, 0.471, 3.071], [1.49, 5.13, 10.071], [2.516, 8.435, 4.661], [1.317, 8.655, 8.589], [2.7, 0.171, 10.348], [8.633, 9.39, 9.677], [2.663, 2.648, 7.601], [4.041, 0.924, 2.985], [8.644, 4.295, 9.973], [5.113, 8.76, 9.708], [5.709, 8.672, 3.689]], "O": [[8.338, 5.629, 3.65], [3.983, 4.444, 7.698], [6.566, 3.933, 5.615], [10.072, 8.101, 8.798], [4.371, 7.913, 0.616], [1.664, 6.676, 8.42], [1.341, 6.859, 0.47], [4.458, 2.755, 2.008], [1.446, 6.618, 5.154], [4.451, 9.191, 5.361], [7.055, 5.28, 0.164], [5.976, 6.752, 4.766], [6.145, 5.518, 2.361], [9.425, 0.494, 10.487], [1.68, 9.011, 6.623], [4.483, 1.684, 8.02], [0.379, 9.603, 4.46], [0.467, 2.121, 7.157], [9.437, 7.716, 5.437], [9.877, 5.096, 6.083], [6.845, 4.034, 8.594], [9.064, 7.992, 0.487], [9.605, 5.395, 1.019], [8.06, 0.582, 3.532], [2.047, 3.832, 5.889], [1.921, 1.728, 9.393], [7.346, 6.177, 6.875], [10.012, 10.101, 2.238], [7.023, 9.161, 5.313], [6.569, 1.025, 6.505], [5.499, 9.541, 7.626], [3.448, 5.315, 10.514], [8.893, 2.79, 8.504], [0.159, 10.515, 8.257], [8.814, 2.74, 5.653], [1.722, 8.15, 2.653], [2.616, 0.891, 6.504], [1.581, 4.221, 8.34], [8.508, 3.179, 1.204], [9.29, 5.46, 8.576], [5.227, 3.225, 10.291], [5.365, 6.981, 8.663], [1.522, 4.085, 1.219], [9.855, 7.483, 2.867], [10.485, 1.942, 2.05], [0.231, 1.405, 4.673], [3.156, 9.323, 9.07], [5.002, 1.405, 4.7], [7.616, 0.294, 8.68], [2.297, 2.303, 3.435], [2.475, 0.523, 1.562], [1.103, 9.553, 10.577], [0.041, 4.308, 3.546], [4.734, 0.165, 10.292], [7.826, 8.545, 7.868], [6.881, 9.086, 10.455], [6.791, 3.203, 3.248], [3.299, 5.245, 2.966], [10.574, 3.491, 10.308], [3.977, 7.729, 3.373], [3.821, 6.952, 6.371], [2.685, 10.437, 4.011], [7.509, 8.312, 2.829], [6.844, 1.546, 0.676], [5.316, 10.237, 2.584], [9.145, 10.417, 6.042]], "Ti": [[2.878, 3.641, 2.41], [6.635, 5.174, 4.119], [7.554, 10.208, 6.932], [10.394, 3.795, 1.709]], "Zr": [[3.134, 6.873, 1.697], [9.119, 7.051, 7.332], [6.004, 1.471, 9.468], [0.611, 0.074, 6.266]]}}, "structure_relaxed_by_dft": {"cubic_cell_side_angstrom": 10.668, "positions_angstrom": {"Hf": [[8.107, 6.639, 1.77], [2.407, 5.63, 6.811], [7.036, 2.01, 4.758], [10.276, 6.203, 4.377], [8.001, 4.119, 6.99], [5.097, 4.995, 9.226], [4.518, 0.289, 6.373], [8.659, 1.131, 1.591], [0.258, 8.377, 1.294], [6.208, 3.565, 1.309], [8.964, 9.307, 4.123], [0.115, 3.21, 5.416], [5.67, 7.578, 6.648], [10.458, 1.658, 9.086], [0.995, 0.464, 3.08], [1.455, 5.148, 10.058], [2.542, 8.379, 4.675], [1.327, 8.638, 8.594], [2.805, 0.195, 10.321], [8.633, 9.324, 9.637], [2.634, 2.649, 7.579], [4.033, 0.905, 2.984], [8.593, 4.143, 9.993], [5.145, 8.819, 9.656], [5.717, 8.658, 3.671]], "O": [[8.321, 5.6, 3.665], [3.951, 4.454, 7.681], [6.535, 3.943, 5.589], [10.053, 7.995, 8.792], [4.254, 8.058, 0.579], [1.643, 6.65, 8.394], [1.344, 6.887, 0.456], [4.409, 2.69, 1.972], [1.439, 6.59, 5.138], [4.467, 9.149, 5.336], [6.915, 5.136, 0.012], [5.992, 6.748, 4.755], [6.227, 5.585, 2.276], [9.409, 0.447, 10.487], [1.682, 8.97, 6.617], [4.443, 1.707, 7.939], [0.394, 9.552, 4.462], [0.445, 2.1, 7.156], [9.371, 7.689, 5.434], [9.844, 5.082, 6.121], [6.687, 3.744, 8.505], [9.106, 7.979, 0.507], [9.578, 5.361, 0.94], [8.013, 0.641, 3.501], [2.016, 3.816, 5.882], [1.916, 1.678, 9.352], [7.276, 6.121, 6.928], [9.98, 10.086, 2.274], [7.009, 9.189, 5.278], [6.548, 1.072, 6.551], [5.506, 9.512, 7.582], [3.429, 5.378, 10.47], [8.85, 2.705, 8.5], [0.094, 10.421, 8.231], [8.761, 2.739, 5.641], [1.746, 8.144, 2.662], [2.583, 0.882, 6.485], [1.553, 4.203, 8.348], [8.494, 3.232, 1.424], [9.115, 5.355, 8.587], [5.045, 3.222, 10.27], [5.314, 6.992, 8.645], [1.516, 4.131, 1.233], [9.874, 7.408, 2.839], [10.498, 1.927, 2.027], [0.223, 1.396, 4.659], [3.17, 9.352, 8.985], [4.988, 1.38, 4.708], [7.61, 0.241, 8.67], [2.306, 2.288, 3.456], [2.491, 0.506, 1.574], [1.148, 9.564, 10.532], [0.041, 4.29, 3.569], [4.828, 0.238, 10.163], [7.829, 8.511, 7.821], [6.913, 8.948, 10.467], [6.6, 3.221, 3.251], [3.387, 5.21, 2.929], [10.518, 3.385, 10.325], [4.002, 7.703, 3.344], [3.784, 6.955, 6.311], [2.698, 10.395, 4.034], [7.542, 8.302, 2.841], [6.961, 1.751, 0.465], [5.355, 10.235, 2.553], [9.116, 10.422, 6.002]], "Ti": [[2.864, 3.624, 2.405], [6.599, 5.169, 4.072], [7.54, 10.187, 6.915], [10.354, 3.788, 1.755]], "Zr": [[3.154, 6.879, 1.663], [9.088, 6.968, 7.336], [6.07, 1.665, 9.23], [0.611, 0.052, 6.251]]}}, "run_times": ["melt and quench on the learned potential PET-MAD-S 1.6 (with VASP's single points, to correct its pressure), 6 runs (99 to 102 atoms): 4,741 to 9,711 s each on 4 vCPUs (AMD EPYC, Intel Xeon).", "r²SCAN+rVV10 relaxation in VASP, 6 runs (99 to 102 atoms): 493 to 1,578 s each on 16 vCPUs (AMD EPYC, Intel Xeon).", "r²SCAN response to a field in VASP, 4 runs (99 to 102 atoms): 1,211 to 1,875 s each on 16 vCPUs (AMD EPYC, Intel Xeon).", "r²SCAN+rVV10 force constants in VASP, 4 runs (99 to 102 atoms): 728 to 1,038 s each on 16 vCPUs (AMD EPYC, Intel Xeon).", "r²SCAN+rVV10 elastic constants in VASP, 6 runs (99 to 102 atoms): 1,044 to 2,282 s each on 16 vCPUs (AMD EPYC, Intel Xeon).", "HSE06 levels in VASP, 4 runs (99 to 102 atoms): 288 to 380 s each on 16 vCPUs (AMD EPYC).", "r²SCAN optical spectrum in VASP, 4 runs (99 to 102 atoms): 819 to 1,170 s each on 16 vCPUs (AMD EPYC)."]}